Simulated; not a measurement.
{"formula": "TlTcH2Br8", "space_group": "C2/m", "property": "band gap", "method": {"name": "HSE06, without phonons or spin–orbit coupling", "program": "dft", "known_error": "In our one test on a magnet of a 4d or 5d metal HSE06's gap was about 2 eV wider than the measured one, and in 44 magnetic insulators of 3d metals it missed by 0.7 eV on average."}, "notes": ["Whether the gap is direct is judged in the zone of the magnetic cell, which is twice as large as the crystal's primitive cell and folds its bands.", "Spin–orbit coupling, which is left out, may change this gap.", "The remaining notes are on the crystal's structure and ground state.", "r²SCAN+rVV10 can choose the wrong magnetic order, or give one to a crystal that really has none."], "values": {"band_gap_eV": 0.91, "gap_type": "indirect", "least_direct_gap_eV": 1.05, "band_gap_with_spin_orbit_eV": null}, "structure": {"cell": {"a": 10.541, "b": 7.883, "c": 7.901, "beta": 92.98}, "sites": [["Tl", "2a", 0, 0, 0], ["Tc", "2c", 0, 0, 0.5], ["H", "4i", 0.2679, 0, 0.7872], ["Br", "4i", 0.2384, 0, 0.5217], ["Br", "4i", 0.2898, 0, 0.9766], ["Br", "8j", 0.0023, 0.2267, 0.2782]], "relaxed_in": "r²SCAN+rVV10", "starting_structure": "a calculated one from the Alexandria database"}, "ground_state": {"method": "r²SCAN+rVV10", "program": "dft", "energy_above_hull_meV_per_atom": 25, "band_gap_eV": 0.61, "band_gap_with_spin_orbit_eV": 0.62, "magnetic_order": "antiferromagnetic"}, "notes_on_the_results": {"notes": ["HSE06 with spin–orbit coupling isn't set up here for magnets. The change that the coupling makes in r²SCAN+rVV10 would leave a gap of 0.92 eV, but what it does to this partly filled shell there needn't hold in HSE06.", "The remaining notes are on the crystal's structure and ground state.", "The crystal's relaxation began in space group P-1 with 12 atoms in the primitive cell, and ended within 0.03 Å of the higher symmetry of space group C2/m."]}, "run_times": {"this_property": ["HSE06 single point with band energies (24 atoms, 12 k-points, bands at 11 k-points, spin-polarised): 42 s on 32 vCPUs (AMD EPYC).", "PBEsol+U single point (24 atoms, 8 k-points, spin-polarised): 14 s on 4 vCPUs (Intel Xeon).", "HSE06 single point (24 atoms, 12 k-points, spin-polarised): 31 s on 32 vCPUs (Intel Xeon).", "Together these used 40 vCPU-minutes."]}}